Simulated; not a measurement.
{"formula": "Ag3MnO4", "space_group": "C2/c", "property": "refractive index and optical absorption", "method": {"name": "r²SCAN+U by independent particles, moved to HSE06's gap, without excitons, local fields, phonons or spin–orbit coupling", "program": "dft", "known_error": "We have no test on magnets, and in our tests on 54 other crystals with direct gaps over 1.2 eV, it missed the refractive index measured below the gap by 3% on average."}, "notes": ["HSE06 can hold up moments and open a false gap in a compound that is really a metal, as many with one d electron or a mixed valence are.", "The onsets share the error of HSE06's gap. In our tests on 44 magnetic insulators of 3d metals, HSE06 missed the measured gap, mostly an edge of absorption, by 0.7 eV on average, and was usually too wide.", "Coordinates of k are in the reciprocal axes of the conventional cell.", "The remaining notes are on the crystal's structure and ground state.", "In our tests on oxides, the gap in r²SCAN with a U missed measured ones by 0.5 eV on average, and was about as often too wide as too narrow.", "r²SCAN+U can choose the wrong magnetic order, or give one to a crystal that really has none."], "caution": "Some of these results are doubtful; see the notes after them.", "values": {"refractive_index_at_long_wavelengths": 2.59, "electronic_permittivity": 6.73, "refractive_index_at_589_nm": 2.91, "refractive_index_at_589_nm_by_polarisation": {"along b": 2.82, "at 14° from a": 2.86, "at 42° from c": 3.05}, "birefringence_at_long_wavelengths": 0.113, "birefringence_at_589_nm": 0.229, "abbe_number": null, "onset_of_direct_absorption_at_1_per_μm_eV": 1.61, "onset_above_band_gap_eV": 0.12, "onset_of_direct_absorption_at_10_per_μm_eV": 2.12, "direct_absorption_at_589_nm_per_μm": 9.9, "efficiency_of_an_ideal_solar_cell_0.5_μm_thick_by_direct_absorption_percent": 26.8}, "structure": {"cell": {"a": 10.216, "b": 4.908, "c": 10.24, "beta": 117.31}, "sites": [["Ag", "4a", 0, 0, 0], ["Ag", "8f", 0.2339, 0.451, 0.0924], ["Mn", "4e", 0, 0.5231, 0.25], ["O", "8f", 0.0889, 0.3128, 0.399], ["O", "8f", 0.1236, 0.2866, 0.72]], "relaxed_in": "r²SCAN+U (U = 1.7 eV on Mn)", "starting_structure": "a guess, made by putting other elements into another crystal's structure, and relaxing or resizing it with learned potentials"}, "ground_state": {"method": "r²SCAN+U", "program": "dft", "energy_above_hull_meV_per_atom": 128, "magnetic_order": "ferromagnetic", "kind_of_order_is_decided_in_this_method": false}, "notes_on_the_results": {"notes": ["Every transition is moved up by 1.06 eV, which makes the least direct gap 1.59 eV, as in HSE06. The band gap in HSE06 is 1.48 eV, and without phonons nothing is absorbed between the two.", "The transition across r²SCAN+U's least direct gap, at a point near k = (0.28, 0.35, 0.06), is weak: its Kane energy 2|p|²/m is 0.04 eV, as a mean over polarisations. No transition at that point up to 3.0 eV higher has a mean Kane energy of 1 eV.", "Some polarisation reaches 1 per μm at 1.59 eV, and at 1.79 eV all of them do, a spread of 0.20 eV. The first polarisation lies at 19° from c and the last at 45° from a, 89° apart.", "Up to 9 eV, the mean ε₂, smoothed by 0.1 eV, has peaks of 6.7 at 4.6 eV and 4.7 at 6.5 eV.", "Light of 589 nm lies above the direct gap, so the index there is the real part of a complex one, which we haven't tested and which can change fast with the wavelength. The mean index doesn't rise from 656 nm to 486, where it is 2.95 and 2.81, so it has no Abbe number.", "Sunlight (AM1.5G) offers 29.5 mA/cm² above the band gap of 1.48 eV, of which a film 500 nm thick on a mirror, with no reflection at its front, absorbs 24.6 by direct transitions. With only the radiative loss of a perfect absorber with that gap, a film's efficiency would be 26.8%. That is as uncertain as the absorption near the edge.", "The shift exceeds the gap that it corrects, so the strength of the absorption near the edge is uncertain. Where that absorption is strong, the index is uncertain too, even at long wavelengths. In a magnet one shift for all transitions is crude, and those within an ion's own shell, which colour many such crystals, are missing.", "The remaining notes are on the crystal's structure and ground state.", "The magnetic order is undecided, since the lowest states are too close to rank with confidence.", "The gap depends on the order: in r²SCAN+U and on the same k-points, another state, with opposed spins and no net moment, has a gap that is 0.36 eV wider."]}, "run_times": {"this_property": ["HSE06 single point with band energies (16 atoms, 50 k-points, bands at 8 k-points, spin-polarised): 55 s on 16 vCPUs (AMD EPYC).", "r²SCAN+U single point with independent-particle optics (16 atoms, 192 k-points, 157 bands, k·p interpolation between the k-points, spin-polarised): 71 s on 16 vCPUs (AMD EPYC).", "r²SCAN+U single point with independent-particle optics (16 atoms, 192 k-points, 1 k-point for the optics, 32 empty bands, spin-polarised): 51 s on 16 vCPUs (AMD EPYC).", "Together these used 47 vCPU-minutes."]}}